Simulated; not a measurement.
{"formula": "CaYCuGa", "space_group": "F-43m", "property": "relaxed structure and formation energy", "method": {"name": "r²SCAN", "program": "dft", "known_error": "On alloys and other crystals with few anions or none in our tests, it missed measured formation enthalpies by 0.05 eV per atom and volumes by 1.5% on average. Its competing phases and elements may have used any of our builds. Put on one zero, their energies agreed within 0.13 meV per atom in nine of ten, but about one magnetic run in fifty ended in another state."}, "notes": ["A learned potential took the relaxation's first steps, and DFT finished it. No distortion of lower symmetry was looked for, except any that an order of spins or orbitals brings, so the crystal may be unstable against one.", "The hull is built from a list of measured and predicted phases of these elements, in the same method. Most of those were relaxed by a learned potential and then loosely by DFT, which in a few left the potential's cell as it was.", "In our tests the cohesive energies of 22 transition metals missed by 0.4 eV per atom on average, and a compound carries its elements' errors in proportion.", "The states at the Fermi level are averaged over about 0.1 eV.", "The formation energy is relative to fcc Ca, hcp Y (ferromagnetic in r²SCAN, unlike the real metal; the moments lower that metal by about 40 meV per Y atom), fcc Cu and α-Ga.", "Our list of phases has no other structure of this formula, so none was compared."], "values": {"formation_energy_eV_per_atom": -0.352, "energy_above_hull_meV_per_atom": 90, "cohesive_energy_eV_per_atom": 3.59, "band_gap_eV": 0.0, "states_at_fermi_level_per_eV_per_atom": 0.61, "unenhanced_sommerfeld_coefficient_mJ_per_K2_per_mol_of_atoms": 1.43, "density_g_per_cm3": 4.88, "volume_Å3_per_atom": 22.3, "magnetic_order": "none", "dimensions_of_bonding": 3, "is_polar": false, "nearest_neighbours_Å": {"Ca–Ga": 3.07, "Y–Cu": 3.07}, "neighbours": {"Ca": "4 Ga at 3.07 Å, 4 Cu at 3.07 Å and 6 Y at 3.55 Å", "Y": "4 Cu at 3.07 Å, 4 Ga at 3.07 Å and 6 Ca at 3.55 Å", "Cu": "4 Y at 3.07 Å and 4 Ca at 3.07 Å", "Ga": "4 Ca at 3.07 Å and 4 Y at 3.07 Å"}, "shortest_distances_of_other_pairs_Å": {"Cu–Ga": 3.55}, "lowest_mixture_of_other_formulas": [{"formula": "Ca28Ga11", "space_group": "Imm2", "share_of_atoms": 0.348, "formation_energy_eV_per_atom": -0.362, "structure_is_from": "the Materials Project"}, {"formula": "YCu2", "space_group": "Imma", "share_of_atoms": 0.295, "formation_energy_eV_per_atom": -0.244, "structure_is_from": "the Materials Project"}, {"formula": "YGa", "space_group": "Cmcm", "share_of_atoms": 0.196, "formation_energy_eV_per_atom": -0.764, "structure_is_from": "the Materials Project"}, {"formula": "YCuGa", "space_group": "Pnma", "share_of_atoms": 0.161, "formation_energy_eV_per_atom": -0.58, "structure_is_from": "Alexandria"}], "energy_above_that_mixture_meV_per_atom": 90}, "structure": {"cell": {"a": 7.092}, "sites": [["Ca", "4a", 0, 0, 0], ["Y", "4b", 0.5, 0.5, 0.5], ["Cu", "4c", 0.25, 0.25, 0.25], ["Ga", "4d", 0.75, 0.75, 0.75]], "relaxed_in": "r²SCAN", "before_relaxation": {"source": "a calculated one from the Alexandria database", "space_group": "F-43m", "cell": {"a": 7.134}, "sites": [["Ca", "4a", 0, 0, 0], ["Y", "4b", 0.5, 0.5, 0.5], ["Cu", "4c", 0.25, 0.25, 0.25], ["Ga", "4d", 0.75, 0.75, 0.75]]}}, "notes_on_the_results": {"notes": ["No lower state came from starting with parallel or opposed spins."]}, "run_times": {"relaxation_and_ground_state": ["The learned potential PET-MAD, first guess at the structure, which DFT may not use (4 atoms): 13 s on 4 vCPUs (AMD EPYC).", "r²SCAN single point, 9 runs: from 5 s (4 atoms, 7×7×7 k-mesh, light settings) to 22 s (8 atoms, 216 k-points, spin-polarised, light settings) on 4 vCPUs, summing to 92 s.", "r²SCAN relaxation, 2 runs (4 atoms): 8 s (432 k-points, 2 steps) and 24 s (13×13×13 k-mesh, 4 steps) on 4 vCPUs.", "r²SCAN single point with band energies (4 atoms, 8×8×8 k-mesh, bands at 96 k-points): 13 s on 4 vCPUs (AMD EPYC).", "Together these used 10 vCPU-minutes."]}}